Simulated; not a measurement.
{"material": "amorphous Hf₀.₈Sc₀.₂O₁.₉ on monolayer WSe₂", "family": "amorphous insulators on monolayer channels", "design": {"channel": "WSe2", "host": "Hf", "guest": "Sc", "share": 0.2, "nitrogen": 0}, "what": "one periodic stack of amorphous Hf₀.₈Sc₀.₂O₁.₉ and monolayer WSe₂, with two interfaces", "formula": "Hf32Sc8W12H8O80Se24", "method": "A stack is periodic, with one perfect trigonal prismatic sheet of 12 formula units between the two faces of a film of the insulator. The film was melted and quenched alone by the learned potential PET-MAD, with every mass set to 25 u, and four hydrogens on each face, which extra anions balance (two H₂O in an oxide). Restraints kept it within 21 Å, the anions apart, and each hydrogen on an anion near its face. That potential, with D3's dispersion, laid the sheet on the film and set the stack's height. Then r²SCAN+rVV10 relaxed its atoms for up to about eight steps at Γ, and r²SCAN at one other k-point lined up the sheet and the film's middle by the potentials at their atoms. The insulator's edges are medians over 6 cells of the glass alone, which PET-MAD quenched and r²SCAN relaxed. They are from PBE0 with 1/ε∞ of exact exchange, in one snapshot of PET-MAD's zero-point and 300 K vibrations. The sheet is cut from the 2H crystal, as r²SCAN+rVV10 relaxes that. Its edges are the free sheet's in HSE06, each moved as spin–orbit coupling moves r²SCAN's. The code is our DFT code, but for the crystal, the spin–orbit shifts and the glass's ε∞, which are VASP's.", "check_against_measurements": {"summary": "This method failed its check, against 20 barriers for holes by photoemission on MoS₂ and WS₂ of one or more layers. A change of insulator was 1.31 eV off (root mean square), where 0.5 was allowed and predicting no change gives 1.28. The values were 1.0 eV off, and the worst, one each of TiO₂ and ZnO, 2.5 eV. Three changes of channel on silica were 0.95 eV off, against 0.57. Six conduction edges by internal photoemission were from 0.4 eV too low to 1.4 eV too high. These figures are from before hydrogen was tethered to the anions in the melt. The channel's gap, which the barrier for electrons subtracts, is unchecked, as are the density, the permittivity and the bonds.", "properties": {}}, "caveats": ["The barriers rest on the dipoles of the film's faces, which the potential and the assumed amount of hydrogen set, and the standard errors leave that out. The potential feels no long-range field, and nothing keeps a film unpolarised. So a stack's barriers are for the film's middle, between faces whose own can differ by 2 eV. An insulator that is grown on a sheet may meet it quite differently, and its screening of the sheet's gap isn't included.", "A stack has a gap if r²SCAN gives it over 0.3 eV at its one k-point. The others are averaged in, and the mean is unsound if they are the majority.", "By our own rule, a cell is partly crystallised if its cations' strongest Bragg peak is over half a perfect crystal's. Glassy ones have 0.15 to 0.4 of it, and some lie between.", "The hybrid's gaps of these glasses can miss those of real films by about 2 eV either way. Silica's is 9.9 eV against a measured 8.9 (Afanas'ev and Stesmans, 2000).", "The quick quench leaves defects in some films, such as molecules of water, or silicon with under four anions."], "this_stack": {"electron_barrier_ev": 1.91, "hole_barrier_ev": 2.561, "r2scan_gap_at_one_k_point_ev": 2.239}, "mean_of_all_stacks": {"electron_barrier_ev": 1.656, "hole_barrier_ev": 2.814, "percent_with_a_gap": 100.0}, "partly_crystallised": false, "strongest_bragg_peak_of_the_cations": 0.21, "closest_pair_across_without_hydrogen": {"atoms": "Se–O", "angstrom": 2.89}, "hydrogens_on_no_anion": 0, "quench_ps": 13.8, "structure_from_learned_potential": {"lattice_angstrom": [[11.424, 0.0, 0.0], [-5.712, 9.894, 0.0], [0.0, 0.0, 23.432]], "sites_fractional": [["W", 0.1972, 0.6878, 0.066], ["Se", 0.8628, 0.3545, 0.9949], ["Se", 0.864, 0.3541, 0.1357], ["W", 0.3614, 0.0198, 0.0656], ["Se", 0.0293, 0.6867, 0.996], ["Se", 0.0299, 0.6883, 0.1368], ["W", 0.1959, 0.1874, 0.0668], ["Se", 0.8626, 0.8533, 0.9948], ["Se", 0.862, 0.8548, 0.136], ["W", 0.3626, 0.5209, 0.0661], ["Se", 0.0304, 0.1872, 0.9949], ["Se", 0.0276, 0.1866, 0.1366], ["W", 0.5288, 0.8539, 0.0654], ["Se", 0.197, 0.5213, 0.9948], ["Se", 0.1959, 0.5204, 0.1369], ["W", 0.5299, 0.3545, 0.0661], ["Se", 0.1957, 0.022, 0.9956], ["Se", 0.1957, 0.0205, 0.1374], ["W", 0.6954, 0.6869, 0.0659], ["Se", 0.3624, 0.3537, 0.9954], ["Se", 0.3639, 0.3551, 0.1375], ["W", 0.8622, 0.0206, 0.0651], ["Se", 0.529, 0.6867, 0.9949], ["Se", 0.5288, 0.6876, 0.1367], ["W", 0.6954, 0.1872, 0.0653], ["Se", 0.3621, 0.8537, 0.9945], ["Se", 0.3632, 0.8544, 0.1367], ["W", 0.8621, 0.5208, 0.0662], ["Se", 0.5286, 0.1872, 0.9947], ["Se", 0.5278, 0.1861, 0.1357], ["W", 0.0297, 0.8551, 0.0661], ["Se", 0.6959, 0.5205, 0.995], ["Se", 0.6962, 0.5208, 0.1373], ["W", 0.0306, 0.3544, 0.0654], ["Se", 0.6954, 0.0205, 0.9942], ["Se", 0.6963, 0.0212, 0.1358], ["O", 0.4801, 0.9633, 0.6616], ["Hf", 0.6532, 0.028, 0.7163], ["Hf", 0.2549, 0.7658, 0.4264], ["O", 0.0785, 0.2657, 0.4961], ["O", 0.2723, 0.9675, 0.5513], ["O", 0.6839, 0.8022, 0.3681], ["O", 0.9919, 0.9773, 0.66], ["O", 0.9098, 0.4096, 0.4374], ["O", 0.6118, 0.9436, 0.5629], ["O", 0.2929, 0.3108, 0.7308], ["Hf", 0.4284, 0.1129, 0.4922], ["O", 0.7835, 0.0219, 0.6405], ["Hf", 0.8346, 0.4093, 0.2915], ["O", 0.0763, 0.7231, 0.4729], ["O", 0.4235, 0.1452, 0.3476], ["Hf", 0.083, 0.8743, 0.8004], ["Hf", 0.9175, 0.5866, 0.4244], ["O", 0.4116, 0.5965, 0.3094], ["O", 0.1133, 0.5089, 0.6626], ["Hf", 0.0465, 0.5487, 0.7407], ["Hf", 0.137, 0.9381, 0.6276], ["Hf", 0.3213, 0.8792, 0.7169], ["O", 0.5631, 0.5545, 0.413], ["O", 0.085, 0.1704, 0.3787], ["Hf", 0.7235, 0.716, 0.4533], ["O", 0.7032, 0.7116, 0.5428], ["O", 0.8717, 0.3906, 0.7584], ["Hf", 0.3627, 0.6269, 0.5165], ["O", 0.0757, 0.874, 0.8829], ["Hf", 0.7116, 0.2343, 0.4222], ["Hf", 0.0754, 0.6097, 0.6021], ["Hf", 0.3305, 0.1633, 0.7494], ["O", 0.9094, 0.5012, 0.5565], ["O", 0.5656, 0.7642, 0.4673], ["O", 0.4088, 0.245, 0.5484], ["O", 0.2725, 0.8779, 0.2778], ["Sc", 0.3896, 0.4353, 0.2799], ["Sc", 0.5047, 0.2371, 0.6203], ["O", 0.8084, 0.0566, 0.4118], ["Hf", 0.2567, 0.2798, 0.5301], ["O", 0.6608, 0.1171, 0.3476], ["O", 0.1944, 0.297, 0.6073], ["Sc", 0.7334, 0.1477, 0.5851], ["Hf", 0.0783, 0.7853, 0.3001], ["O", 0.8987, 0.8466, 0.7689], ["Hf", 0.106, 0.9067, 0.4987], ["O", 0.9986, 0.6734, 0.7848], ["Hf", 0.4126, 0.8961, 0.5821], ["Hf", 0.4434, 0.9911, 0.3209], ["O", 0.8898, 0.0757, 0.2843], ["O", 0.5973, 0.4905, 0.2978], ["O", 0.1165, 0.9572, 0.3382], ["O", 0.455, 0.3132, 0.8105], ["O", 0.571, 0.9656, 0.2655], ["O", 0.235, 0.797, 0.6305], ["O", 0.8046, 0.0536, 0.7658], ["O", 0.7745, 0.2066, 0.4999], ["Hf", 0.2035, 0.3949, 0.683], ["Hf", 0.2412, 0.1174, 0.3781], ["O", 0.9707, 0.3633, 0.3114], ["O", 0.6638, 0.4268, 0.6145], ["Hf", 0.7227, 0.9774, 0.3266], ["Hf", 0.5507, 0.3943, 0.3757], ["O", 0.0953, 0.0463, 0.561], ["Sc", 0.6639, 0.971, 0.481], ["O", 0.2571, 0.6942, 0.7431], ["Sc", 0.9731, 0.3722, 0.5162], ["O", 0.2721, 0.964, 0.4358], ["O", 0.3771, 0.4646, 0.51], ["Hf", 0.0476, 0.2443, 0.3087], ["Hf", 0.6565, 0.8125, 0.613], ["Sc", 0.4528, 0.7092, 0.7489], ["O", 0.7034, 0.535, 0.7389], ["O", 0.0083, 0.7679, 0.5769], ["O", 0.1987, 0.311, 0.2581], ["O", 0.5628, 0.2828, 0.4451], ["O", 0.504, 0.6042, 0.7982], ["O", 0.9304, 0.5968, 0.2702], ["O", 0.4891, 0.9031, 0.7634], ["O", 0.2897, 0.9777, 0.7829], ["O", 0.9335, 0.2688, 0.5899], ["O", 0.2933, 0.612, 0.4313], ["O", 0.922, 0.8149, 0.2661], ["Sc", 0.4654, 0.6729, 0.3844], ["Sc", 0.737, 0.6932, 0.3091], ["O", 0.5109, 0.2996, 0.7053], ["O", 0.8316, 0.6772, 0.3797], ["O", 0.1343, 0.4315, 0.7659], ["O", 0.4047, 0.5453, 0.693], ["O", 0.6094, 0.8176, 0.6942], ["O", 0.5505, 0.0529, 0.4532], ["Hf", 0.7246, 0.3683, 0.7086], ["O", 0.6869, 0.2122, 0.6568], ["O", 0.6894, 0.8215, 0.2628], ["O", 0.8532, 0.0269, 0.5276], ["O", 0.5272, 0.108, 0.5637], ["O", 0.771, 0.7135, 0.6436], ["Hf", 0.9574, 0.0414, 0.7371], ["O", 0.4485, 0.7192, 0.5915], ["O", 0.692, 0.2775, 0.2411], ["O", 0.7858, 0.5849, 0.4839], ["Hf", 0.7907, 0.5979, 0.5741], ["O", 0.1652, 0.5465, 0.5447], ["O", 0.029, 0.211, 0.6902], ["O", 0.357, 0.3241, 0.3545], ["O", 0.7422, 0.4016, 0.3657], ["Hf", 0.8696, 0.7026, 0.7119], ["O", 0.0943, 0.8367, 0.7039], ["O", 0.9369, 0.8893, 0.4591], ["O", 0.2058, 0.1255, 0.4646], ["O", 0.1276, 0.0752, 0.7793], ["O", 0.3112, 0.0738, 0.6694], ["O", 0.3519, 0.8076, 0.5034], ["O", 0.0912, 0.6851, 0.3686], ["O", 0.6257, 0.1804, 0.7594], ["O", 0.4198, 0.8426, 0.3719], ["Hf", 0.983, 0.1242, 0.6047], ["Hf", 0.9732, 0.0865, 0.4565], ["Hf", 0.497, 0.4713, 0.746], ["O", 0.92, 0.5666, 0.6728], ["H", 0.9433, 0.9079, 0.2695], ["H", 0.7397, 0.8585, 0.2279], ["H", 0.5372, 0.8866, 0.2415], ["H", 0.6723, 0.1856, 0.2368], ["H", 0.069, 0.3468, 0.7827], ["H", 0.6485, 0.1882, 0.7992], ["H", 0.0483, 0.8018, 0.91], ["H", 0.4193, 0.3249, 0.8459]]}, "structure_after_r2scan": {"lattice_angstrom": [[11.424, 0.0, 0.0], [-5.712, 9.894, 0.0], [0.0, 0.0, 23.432]], "sites_fractional": [["W", 0.21, 0.7114, 0.0667], ["Se", 0.8757, 0.3793, 0.9954], ["Se", 0.8771, 0.3784, 0.1374], ["W", 0.3739, 0.0445, 0.0659], ["Se", 0.0418, 0.7105, 0.9969], ["Se", 0.0437, 0.7133, 0.1381], ["W", 0.2084, 0.2113, 0.0672], ["Se", 0.8751, 0.8778, 0.9949], ["Se", 0.8752, 0.8802, 0.1368], ["W", 0.375, 0.5455, 0.0664], ["Se", 0.0436, 0.2124, 0.9948], ["Se", 0.0404, 0.2109, 0.1375], ["W", 0.5422, 0.8789, 0.0658], ["Se", 0.2094, 0.5454, 0.9948], ["Se", 0.2087, 0.5448, 0.1383], ["W", 0.5431, 0.3792, 0.0667], ["Se", 0.2081, 0.046, 0.9951], ["Se", 0.2088, 0.045, 0.1385], ["W", 0.7085, 0.7112, 0.0665], ["Se", 0.3754, 0.3781, 0.9958], ["Se", 0.3767, 0.3797, 0.1382], ["W", 0.8753, 0.0459, 0.0654], ["Se", 0.5421, 0.7114, 0.9949], ["Se", 0.5412, 0.7119, 0.1373], ["W", 0.7084, 0.212, 0.0662], ["Se", 0.3748, 0.878, 0.9946], ["Se", 0.3762, 0.879, 0.1374], ["W", 0.875, 0.5451, 0.0674], ["Se", 0.5416, 0.2121, 0.9949], ["Se", 0.5396, 0.2099, 0.1367], ["W", 0.0428, 0.8798, 0.0667], ["Se", 0.7095, 0.5451, 0.9953], ["Se", 0.7089, 0.5455, 0.1388], ["W", 0.0434, 0.379, 0.0662], ["Se", 0.7084, 0.0459, 0.9944], ["Se", 0.7095, 0.0457, 0.137], ["O", 0.4758, 0.9608, 0.6606], ["Hf", 0.6495, 0.0233, 0.7148], ["Hf", 0.2523, 0.756, 0.4259], ["O", 0.0714, 0.2504, 0.4981], ["O", 0.2686, 0.96, 0.5511], ["O", 0.6774, 0.7873, 0.3671], ["O", 0.9885, 0.9736, 0.6578], ["O", 0.9064, 0.4028, 0.4375], ["O", 0.6065, 0.9384, 0.5622], ["O", 0.2882, 0.3047, 0.7297], ["Hf", 0.4213, 0.1105, 0.4915], ["O", 0.7794, 0.0186, 0.6403], ["Hf", 0.8349, 0.4014, 0.2913], ["O", 0.0738, 0.7103, 0.4737], ["O", 0.4261, 0.1431, 0.3504], ["Hf", 0.0765, 0.8704, 0.7995], ["Hf", 0.9143, 0.5794, 0.4235], ["O", 0.4002, 0.5828, 0.3088], ["O", 0.1097, 0.5032, 0.6617], ["Hf", 0.0429, 0.5449, 0.7394], ["Hf", 0.1327, 0.9333, 0.6269], ["Hf", 0.3173, 0.8749, 0.7162], ["O", 0.5582, 0.5434, 0.4134], ["O", 0.0818, 0.1606, 0.3835], ["Hf", 0.7174, 0.7053, 0.4526], ["O", 0.6963, 0.701, 0.542], ["O", 0.8692, 0.3865, 0.7578], ["Hf", 0.3609, 0.6202, 0.5164], ["O", 0.0662, 0.8758, 0.8818], ["Hf", 0.7066, 0.2293, 0.4226], ["Hf", 0.0728, 0.6035, 0.601], ["Hf", 0.3249, 0.1575, 0.7495], ["O", 0.9052, 0.4925, 0.5567], ["O", 0.5591, 0.7534, 0.4667], ["O", 0.4069, 0.2407, 0.5516], ["O", 0.2755, 0.8742, 0.2804], ["Sc", 0.3841, 0.4248, 0.2785], ["Sc", 0.5019, 0.2283, 0.6214], ["O", 0.7959, 0.0349, 0.4135], ["Hf", 0.255, 0.2727, 0.5304], ["O", 0.6625, 0.1115, 0.3483], ["O", 0.1899, 0.2904, 0.6072], ["Sc", 0.7291, 0.1419, 0.5841], ["Hf", 0.0796, 0.7804, 0.2996], ["O", 0.8931, 0.8412, 0.7666], ["Hf", 0.1036, 0.894, 0.4981], ["O", 0.995, 0.6701, 0.7837], ["Hf", 0.4079, 0.8904, 0.5817], ["Hf", 0.4456, 0.9869, 0.3241], ["O", 0.8898, 0.0654, 0.2881], ["O", 0.5918, 0.4831, 0.2976], ["O", 0.1143, 0.9497, 0.3387], ["O", 0.4486, 0.3075, 0.8103], ["O", 0.5685, 0.9589, 0.2666], ["O", 0.2303, 0.7902, 0.6301], ["O", 0.7985, 0.0475, 0.7651], ["O", 0.7715, 0.1951, 0.4981], ["Hf", 0.198, 0.3878, 0.6824], ["Hf", 0.239, 0.1109, 0.3786], ["O", 0.9683, 0.3534, 0.3131], ["O", 0.6623, 0.4211, 0.616], ["Hf", 0.7184, 0.9651, 0.3267], ["Hf", 0.546, 0.3841, 0.3745], ["O", 0.0936, 0.041, 0.5584], ["Sc", 0.6468, 0.9589, 0.4797], ["O", 0.253, 0.6892, 0.7418], ["Sc", 0.9714, 0.3657, 0.5156], ["O", 0.2658, 0.9503, 0.435], ["O", 0.3736, 0.4574, 0.5097], ["Hf", 0.0461, 0.2347, 0.3124], ["Hf", 0.6556, 0.8091, 0.6112], ["Sc", 0.4486, 0.7036, 0.7473], ["O", 0.6989, 0.5283, 0.7383], ["O", 0.0051, 0.7615, 0.576], ["O", 0.192, 0.2939, 0.2599], ["O", 0.5629, 0.2817, 0.4466], ["O", 0.5006, 0.599, 0.7967], ["O", 0.9287, 0.5896, 0.271], ["O", 0.4848, 0.8978, 0.7619], ["O", 0.2827, 0.9713, 0.7824], ["O", 0.9291, 0.2629, 0.5891], ["O", 0.2886, 0.6012, 0.4314], ["O", 0.9229, 0.8092, 0.2653], ["Sc", 0.4596, 0.6597, 0.3835], ["Sc", 0.7372, 0.6843, 0.3075], ["O", 0.506, 0.2924, 0.7056], ["O", 0.828, 0.6698, 0.3793], ["O", 0.131, 0.4273, 0.7653], ["O", 0.4003, 0.5392, 0.6922], ["O", 0.6054, 0.8128, 0.6922], ["O", 0.5421, 0.048, 0.451], ["Hf", 0.7201, 0.3621, 0.7088], ["O", 0.6827, 0.2063, 0.6564], ["O", 0.6874, 0.8134, 0.2627], ["O", 0.8442, 0.0118, 0.5303], ["O", 0.5233, 0.1023, 0.5621], ["O", 0.7696, 0.7094, 0.6425], ["Hf", 0.9509, 0.0358, 0.7352], ["O", 0.4463, 0.7141, 0.5909], ["O", 0.6919, 0.2681, 0.2418], ["O", 0.7862, 0.5802, 0.4838], ["Hf", 0.7873, 0.5908, 0.5741], ["O", 0.1625, 0.5395, 0.5441], ["O", 0.0235, 0.2059, 0.6895], ["O", 0.3518, 0.3156, 0.3537], ["O", 0.7404, 0.3954, 0.3649], ["Hf", 0.8646, 0.6956, 0.7114], ["O", 0.0899, 0.8326, 0.703], ["O", 0.9378, 0.8829, 0.4587], ["O", 0.2331, 0.1303, 0.4656], ["O", 0.1212, 0.0702, 0.777], ["O", 0.3069, 0.0668, 0.6693], ["O", 0.3515, 0.8019, 0.5026], ["O", 0.0889, 0.6798, 0.3687], ["O", 0.6225, 0.1753, 0.7597], ["O", 0.421, 0.8343, 0.3731], ["Hf", 0.9804, 0.1194, 0.6029], ["Hf", 0.9586, 0.0712, 0.4587], ["Hf", 0.4916, 0.4647, 0.7452], ["O", 0.9188, 0.5637, 0.672], ["H", 0.9431, 0.9021, 0.2688], ["H", 0.7372, 0.8522, 0.2279], ["H", 0.5298, 0.8794, 0.2426], ["H", 0.672, 0.176, 0.2371], ["H", 0.0666, 0.3448, 0.7839], ["H", 0.6491, 0.1833, 0.7991], ["H", 0.0266, 0.8049, 0.9098], ["H", 0.418, 0.3194, 0.8469]]}, "definitions": "The barrier for holes is the channel's valence edge less the insulator's, and that for electrons is the insulator's conduction edge less the channel's. By our own rule, the glass's valence edge passes over one filled level for every 20 anions, which in oxides usually puts it 0.2 to 0.7 eV under the highest, and with nitrogen can put it further. Its conduction edge passes over up to as many empty levels that are spread over fewer than ten atoms.", "run_times": ["r²SCAN and HSE06 on the channel in our DFT code, 2 runs (3 to 12 atoms): 24 to 45 s each on 16 vCPUs (AMD EPYC, Intel Xeon).", "melt, quench and vibrations of the glass with PET-MAD, 6 runs (87 atoms): 2,039 to 2,196 s each on 4 vCPUs (AMD EPYC).", "r²SCAN relaxation of the glass in our DFT code, 6 runs (87 atoms): 123 to 295 s each on 16 vCPUs (AMD EPYC, Intel Xeon).", "levels of the glass in our DFT code, once with HSE06 and twice with dielectric-dependent PBE0, 6 runs (87 atoms): 292 to 955 s each on 16 vCPUs (AMD EPYC, Intel Xeon).", "melt and quench of the film with PET-MAD, 16 runs (128 atoms): 948 to 3,147 s each on 4 vCPUs (AMD EPYC, Intel Xeon).", "relaxation of the sheet on the film with PET-MAD and D3, 16 runs (164 atoms): 314 to 752 s each on 4 vCPUs (AMD EPYC, Intel Xeon).", "r²SCAN+rVV10 relaxation of the stack in our DFT code, 16 runs (164 atoms): 110 to 326 s each on 16 vCPUs (AMD EPYC, Intel Xeon)."]}